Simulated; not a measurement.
{"formula": "SiS2", "space_group": "Ibam", "property": "relaxed structure and ground state", "method": {"name": "OFR2", "program": "VASP 6.6.1", "in_general": "The crystal is relaxed with density functional theory in VASP, a plane-wave PAW code, using OFR2, a meta-GGA functional that takes the density's Laplacian in place of the orbitals' kinetic energy, with spin. DFT starts from a learned potential's guess (PET-MAD or PET-OMat) where that lies near the starting structure, and from the starting structure too where the guess goes far. A few collinear magnetic orders are tried wherever a moment survives, and the relaxation keeps the starting symmetry unless such an order lowers it. All this is at 0 K, for perfectly ordered crystals, without zero-point energy, spin–orbit coupling, a Hubbard U or long-range dispersion forces. VASP gives the energies, forces and stresses, and our own optimiser moves the atoms and the cell, with the stress corrected for the finite cutoff. In our tests 14 of 17 magnets with up to four atoms gave a result, for 4 to 38 core-hours each, and most larger ones hadn't after three hours on 16 CPUs. Its stress missed its energy's slope by enough to move the volumes of elemental H, Mn and Fe by 4 to 5%, and its forces on Zr were noisy by up to 0.08 eV/Å. Two elements that it doesn't take here converged in it to energies that seem too low by over 0.1 eV per atom, and a compound could do the same.", "caveats": ["In our tests this functional took one or more elements, which it isn't run on, to energies that seem too low by over 0.1 eV per atom. A compound could do the same."]}, "values": {"volume_Å3_per_atom": 25.21, "density_g_per_cm3": 2.02, "formation_energy_eV_per_atom": -0.66, "band_gap_eV": 2.9, "least_direct_gap_eV": 3.15, "magnetic_order": "none"}, "structure": {"cell": {"a": 5.692, "b": 9.587, "c": 5.544}, "sites": [["Si", "4a", 0, 0, 0.25], ["S", "8j", 0.2057, 0.1182, 0]], "relaxed_in": "OFR2", "starting_structure": "a measured one from the Crystallography Open Database", "before_relaxation": {"space_group": "Ibam", "cell": {"a": 5.6, "b": 9.55, "c": 5.53}, "sites": [["Si", "4a", 0, 0, 0.25], ["S", "8j", 0.208, 0.119, 0]]}}, "measured": ["Measured at an unlisted temperature: a = 5.600 Å, b = 9.550 Å and c = 5.530 Å (Zintl and Loosen, Zeitschrift für Physikalische Chemie, 1935; COD 1010272). Cells that old were often given in kX units, and so may be 0.2% too short. The relaxed volume is 2.3% larger. In the measured cell, the relaxed fractional coordinates put every atom within 0.02 Å of its measured place."], "notes_on_the_results": {"notes": ["Relaxed SiS₂: space group Ibam, 6 atoms in the primitive cell, 25.21 Å³ per atom, 2.02 g/cm³", "Neighbours: Si has 4 S at 2.14 Å [SiS₄ tetrahedron, angles 99 to 116°]. S has 2 Si at 2.14 Å (81° apart). The shortest Si–Si distance is 2.77 Å.", "The strongest bonds, judged by their lengths, form chains, and the shortest contact between those is S–S at 3.79 Å.", "Formation energy: −0.660 eV per atom, from Si (space group Fd-3m) and orthorhombic S₈ (space group Fddd).", "Magnetism: no moments survive from a start with parallel spins.", "Band gap (OFR2): 2.90 eV, indirect, from a point near k = (0.56, 0, 0) to a point near k = (0, 1, 0.18). The least direct gap is 3.15 eV, at the zone-boundary point k = (0, 1, 0). Here k is in the reciprocal axes of the conventional cell."]}, "run_times": {"this_calculation": ["VASP, OFR2 single point (6 atoms, 32 k-points, spin-polarised, light settings): 49 s on 4 vCPUs (Intel Xeon).", "The learned potential PET-OMat, finite-difference Hessian to precondition DFT's relaxation, 2 runs (6 atoms): 8 to 12 s each on 4 vCPUs.", "VASP, OFR2 relaxation (6 atoms, 32 k-points, 6 steps): 6.5 min on 4 vCPUs (AMD EPYC).", "VASP, OFR2 relaxation (6 atoms, 128 k-points, 3 steps): 2.2 min on 16 vCPUs (Intel Xeon).", "VASP, OFR2 single point with band energies (6 atoms, 72 k-points, bands at 92 k-points): 1.9 min on 4 vCPUs (AMD EPYC).", "Together these used 74 vCPU-minutes."]}}